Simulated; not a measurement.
{"formula": "K6NpO6", "space_group": "R-3", "property": "electric field gradients and quadrupole couplings", "method": {"name": "r²SCAN+U (U = 1 eV on Np)", "program": "dft", "known_error": "In our tests on 74 crystals, none a known magnet or with a U, 83 quadrupole couplings lay typically 10% from the measured ones, but small ones can be far off, and in four salts with nearly degenerate d orbitals Fe's Mössbauer splittings were mostly 1.6 to 3 times too large."}, "notes": ["The gradients are for atoms at rest. Vzz is the tensor's principal value of largest size. A coupling is the size of eQVzz/h, for the isotope's tabulated quadrupole moment Q (Stone, IAEA, INDC(NDS)-0833, 2021).", "Spin–orbit coupling is left out, which can move the gradients at and beside Np. In our tests it moved some heavy elements' by next to nothing, and Bi's in Bi₂Se₃ by over half.", "The gradients are those of the magnetic state, whose order, uneven filling of the orbitals or slight distortion can give a site a gradient or an asymmetry that the structure's symmetry forbids. Where it makes a site's atoms differ, the largest is given. An NQR line leaves out the hyperfine field of that order, which would split it.", "The remaining notes are on the crystal's structure and ground state.", "The ground state's moments on neptunium are the spins alone, without the orbital moments that spin–orbit coupling brings. The real moments on neptunium, and their order, may be quite different, or they may vanish.", "With spin–orbit coupling a gap in r²SCAN+U is usually too narrow, so it needn't be nearer the real one than the gap without.", "r²SCAN+U can choose the wrong magnetic order, or give one to a crystal that really has none."], "caution": "Some of these results are doubtful; see the notes after them.", "values": {"sites": {"K": {"Vzz_1e21_V_per_m2": -4.52, "asymmetry": 0.94, "Vzz_axis": "at 56° to its shortest bond (to O)", "isotope": "39K", "quadrupole_coupling_size_MHz": 6.59, "highest_NQR_line_MHz": 3.75}, "Np": {"Vzz_1e21_V_per_m2": null}, "O": {"Vzz_1e21_V_per_m2": 3.08, "asymmetry": 0.27, "isotope": "17O", "quadrupole_coupling_size_MHz": 1.91, "highest_NQR_line_MHz": 0.564}}}, "structure": {"cell": {"a": 10.172, "c": 8.166}, "sites": [["K", "18f", 0.0476, 0.2601, 0.6626], ["Np", "3a", 0, 0, 0], ["O", "18f", 0.037, 0.1842, 0.1485]], "relaxed_in": "r²SCAN+U (U = 1 eV on Np)", "starting_structure": "a guess, made by putting other elements into another crystal's structure, and relaxing or resizing it with learned potentials"}, "ground_state": {"method": "r²SCAN+U", "program": "dft", "energy_above_hull_meV_per_atom": 0, "magnetic_order": "ferromagnetic", "kind_of_order_is_decided_in_this_method": false}, "notes_on_the_results": {"notes": ["In 10²¹ V/m², Vzz comes out as +0.14 (asymmetry 0.00) at Np. That isn't given as a value, since the f shell may be partly filled, and this calculation can't be relied on for which of its orbitals are filled.", "Where the asymmetry is near 1, Vzz's sign and axis say little.", "The remaining notes are on the crystal's structure and ground state.", "The magnetic order is undecided, since the lowest states are too close to rank with confidence.", "The electrons with a U may settle in several states, and this is the lowest that a search found in this cell."]}, "run_times": {"this_property": ["r²SCAN+U single point with electric field gradients (13 atoms, 6×6×6 k-mesh, spin-polarised): 25 s on 16 vCPUs (Intel Xeon)."]}}